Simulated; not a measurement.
{"formula": "Mg3Au4Zn4", "space_group": "Immm", "property": "optical response and colour of a metal", "method": {"name": "r²SCAN", "program": "dft", "known_error": "In our tests on 21 metals, its reflectance near 633 nm missed the measured one by 4 percentage points in the median, but by 19 to 28 in copper, TiN and AuAl₂, and in an earlier test by 38 in VN."}, "notes": ["The spectrum is that of independent particles, without local fields or spin–orbit coupling. The free electrons' damping isn't calculated, but taken as 0.1 eV. The transitions between bands are smeared by 0.1 eV, and their lifetimes, which would smooth peaks and dips, are left out.", "A reflectance is a flat surface's at normal incidence, and the colour is that of its mirror reflection in daylight. They and ε are means over polarisations. The film is free-standing and has that mean ε, and the sunlight is AM1.5G. The sphere is far smaller than the wavelength, and a value for a range is a mean over photon energy.", "r²SCAN puts the filled d bands of Au too high, so any transitions from them begin too low, in a true metal by some tenths of an eV.", "The lowest plasmon is taken as the first energy at which ε₁ rises through zero with an ε₂ under 2, or under 5 if that zero is sharp. The strongest peak of energy loss can lie far higher. Over 8 eV ε₁ often grazes zero, so the plasmon can be many eV wide, and another zero could have counted. Its energy hasn't been tested against measurement."], "caution": "The crystal's structure or ground state is in some doubt; see the notes after the results.", "values": {"unscreened_plasma_energy_of_free_electrons_eV": 6.42, "least_unscreened_plasma_energy_over_polarisations_eV": 5.93, "polarisation_of_plasmon_and_onset": "along c", "lowest_plasmon_eV": 9.33, "interband_onset_eV": null, "reflectance_percent": {"450 nm": 78, "550 nm": 79, "633 nm": 81, "650 nm": 81}, "permittivity_at_633_nm": {"ε1": -24, "ε2": 16}, "interband_ε2": {"0.5 eV": 131, "0.75 eV": 86, "1 eV": 50, "1.25 eV": 34, "1.5 eV": 25, "2 eV": 15, "3 eV": 6.0, "5 eV": 3.0}, "plasmonic_quality_−ε1/ε2_at_633_nm": 1.5, "colour_CIELAB": {"L*": 91, "a*": 2, "b*": 1, "C*": 2}, "sunlight_absorbed_by_an_opaque_piece_percent": 18, "daylight_through_a_10_nm_film_percent": 23, "width_of_hyperbolic_range_eV": 0.0, "absorption_of_a_small_sphere_in_water_um2_per_um3": {"400 to 700 nm": 11, "700 to 1350 nm": 2.1}, "mean_interband_ε2_from_800_to_2500_nm": 60}, "structure": {"cell": {"a": 3.275, "b": 7.545, "c": 15.707}, "sites": [["Mg", "2a", 0, 0, 0], ["Mg", "4j", 0.5, 0, 0.3955], ["Au", "4h", 0, 0.2083, 0.5], ["Au", "4i", 0, 0, 0.2528], ["Zn", "8l", 0, 0.3097, 0.3409]], "relaxed_in": "r²SCAN", "starting_structure": "a calculated one from the Alexandria database"}, "ground_state": {"method": "r²SCAN", "program": "dft", "energy_above_hull_meV_per_atom": 62, "magnetic_order": "none"}, "notes_on_the_results": {"notes": ["The free electrons' plasma energy is 6.42 eV (6.3 along a, 5.9 along b and 7.0 along c). The plasmon is given for light polarised along c, where the crystal conducts best. With the transitions between bands, the lowest plasmon lies at 9.33 eV, where that polarisation's ε₁ rises through zero and ε₂, with the free electrons' part, is 1.8.", "For light polarised along c, the ε₂ of the transitions between bands is already over 1 at 0.3 eV, the lowest energy that is looked at, so no onset is given. A clear window, in which it stays under 1 just above the plasmon, is looked for only where the plasmon lies under 5 eV.", "At 633 nm, depending on the polarisation, it reflects 80% along a, 79% along b and 85% along c, a contrast of 6 points.", "Between 0.5 and 5 eV, a small sphere of it in water absorbs with its most prominent peak at 4.49 eV, where its cross-section for each volume is 176 μm² per μm³ and ε is −3.5 + 2.1i for the polarisation that absorbs most. The sphere's plasmon needs ε₁ near −3.5 and a small ε₂.", "The remaining notes are on the crystal's structure and ground state.", "The crystal's relaxation moved far from the starting structure."]}, "run_times": {"this_property": ["r²SCAN single point with independent-particle optics (11 atoms, 320 k-points, 160-point k-mesh for the optics, 137 bands, k·p interpolation between the k-points): 2.3 min on 4 vCPUs (Intel Xeon)."]}}